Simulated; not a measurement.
{"formula": "AgIn(SeO4)2", "space_group": "C2/m", "property": "Seebeck coefficient against doping and temperature", "of": {"carriers": "electrons"}, "method": {"name": "Boltzmann equation at a constant relaxation time, on HSE06's bands with spin–orbit coupling, as our own script fitted them to its levels and r²SCAN's", "program": "The DFT code and BoltzTraP2 26.3.1", "known_error": "In our only tests with gaps over 1 eV in r²SCAN, on three oxides and TiCoSb, whose gaps reach 2.2 eV, it fell short of all 14 measured coefficients, typically by a third."}, "notes": ["BoltzTraP2 interpolated the bands from 199 k-points that symmetry leaves distinct, and misses further points near the edges by about 1 meV.", "Each mass is that of one parabolic band with as many electrons and the same conductivity or Seebeck coefficient.", "The values without an axis are for grains of all orientations side by side. In so low a symmetry the axes are the conductivity's principal ones, which are found anew at each doping and temperature.", "While one sign of carrier conducts, the coefficient depends on how the relaxation time changes with energy, and not on its length. The second set of values has scattering in proportion to the density of states, which in doped crystals missed measurements by more, nearly always falling short, and sometimes had the wrong sign.", "The highest power factor is sought among the dopings of 10¹⁷ to 10²¹ per cm³ that give the coefficient the carriers' own sign, and leave the Fermi level within 0.5 eV of the gap.", "Doping only moves the Fermi level in the static crystal's bands, which is crude at 10²¹ per cm³. Phonon drag and polarons are left out, and whether the crystal can be so doped or so heated isn't calculated.", "The remaining notes are on the crystal's structure and ground state.", "r²SCAN puts Cu's and Ag's filled d levels too high, so such a compound's gap is typically 0.8 to 1.5 eV too narrow, and can close."], "caution": "Some of these results are doubtful; see the notes after them.", "structure": {"cell": {"a": 8.428, "b": 5.609, "c": 7.409, "beta": 89.22}, "sites": [["Ag", "2a", 0, 0, 0], ["In", "2c", 0, 0, 0.5], ["Se", "4i", 0.3625, 0, 0.2715], ["O", "4i", 0.2494, 0, 0.4555], ["O", "4i", 0.273, 0, 0.0809], ["O", "8j", 0.021, 0.2602, 0.715]], "relaxed_in": "r²SCAN", "starting_structure": "a calculated one, made by putting other elements into a structure from the Materials Project or the Crystallography Open Database and relaxing it with the learned potential PET-OMat"}, "values": {"net_doping_per_cm3": [1e+18, 1e+19, 1e+20, 1e+21], "seebeck_coefficient_microvolt_per_K": {"300 K": [-380, -192, -57, null], "600 K": [-470, -275, -108, null], "900 K": [-524, -327, -147, null]}, "seebeck_coefficient_with_scattering_by_density_of_states_microvolt_per_K": {"300 K": [-332, -151, -35, null], "600 K": [-421, -229, -72, null], "900 K": [-473, -278, -104, null]}, "seebeck_coefficient_by_axis_microvolt_per_K": {"best conducting": {"300 K": [-380, -192, -58, null], "600 K": [-471, -276, -108, null], "900 K": [-525, -328, -149, null]}, "second": {"300 K": [-381, -192, -57, null], "600 K": [-470, -275, -108, null], "900 K": [-524, -327, -148, null]}, "third": {"300 K": [-380, -191, -57, null], "600 K": [-469, -274, -106, null], "900 K": [-522, -325, -145, null]}}, "conductivity_over_relaxation_time_1e18_per_ohm_m_s": {"300 K": [0.068, 0.68, 6.4, null], "600 K": [0.066, 0.66, 6.3, null], "900 K": [0.064, 0.64, 6.2, null]}, "conductivity_over_relaxation_time_by_axis_1e18_per_ohm_m_s": {"best conducting": {"300 K": [0.084, 0.84, 8.0, null], "600 K": [0.082, 0.82, 7.9, null], "900 K": [0.08, 0.8, 7.7, null]}, "second": {"300 K": [0.065, 0.65, 6.2, null], "600 K": [0.064, 0.63, 6.1, null], "900 K": [0.062, 0.61, 5.9, null]}, "third": {"300 K": [0.055, 0.54, 5.1, null], "600 K": [0.053, 0.53, 5.0, null], "900 K": [0.051, 0.51, 4.9, null]}}, "fermi_level_above_the_conduction_band_bottom_eV": {"300 K": [-0.05, 0.02, 0.18, null], "600 K": [-0.15, -0.02, 0.17, null], "900 K": [-0.28, -0.09, 0.15, null]}, "conductivity_mass_in_electron_masses": {"300 K": [0.41, 0.42, 0.44, null], "600 K": [0.43, 0.43, 0.45, null], "900 K": [0.44, 0.44, 0.46, null]}, "seebeck_mass_in_electron_masses": {"300 K": [0.41, 0.41, 0.42, null], "600 K": [0.42, 0.42, 0.42, null], "900 K": [0.42, 0.42, 0.43, null]}, "highest_power_factor_over_relaxation_time_1e10_W_per_m_K2_s": {"300 K": 2.7, "600 K": 7.5, "900 K": 13}, "doping_at_that_power_factor_per_cm3": {"300 K": 2e+19, "600 K": 7e+19, "900 K": 1e+20}, "seebeck_coefficient_at_that_power_factor_microvolt_per_K": {"300 K": -132, "600 K": -133, "900 K": -135}, "gap_of_these_bands_eV": 2.76}, "ground_state": {"method": "r²SCAN", "program": "dft", "energy_above_hull_meV_per_atom": 1, "magnetic_order": "none"}, "notes_on_the_results": {"notes": ["The bands are r²SCAN's, corrected by a fit to HSE06's own levels at 41 k-points. Near the edges the fit misses a point that is left out of it by about 1 meV, on average.", "The bands have a gap of 2.76 eV, against a gap of 1.45 eV in r²SCAN with spin–orbit coupling.", "Within 0.3 eV of their bottom, the conduction bands have minima at Γ (one valley).", "A null Seebeck coefficient at one doping is where the Fermi level would lie over 0.5 eV beyond the gap, which wasn't calculated."]}, "run_times": {"this_property": ["r²SCAN+SOC single point with band energies, 5 runs (12 atoms, 48 k-points): from 10 s (bands at 11 k-points) to 23 s (bands at 108 k-points) on 16 vCPUs (AMD EPYC), summing to 79 s.", "Gaussian-process model of a hybrid's correction to the bands, 3 runs: 1 to 2 s each on 4 vCPUs (AMD EPYC), summing to 5 s.", "HSE06+SOC single point with band energies, 2 runs (12 atoms, 24 k-points, light settings): 60 s (bands at 12 k-points) and 84 s (bands at 18 k-points) on 16 vCPUs (AMD EPYC).", "BoltzTraP2, band interpolation and Boltzmann transport (12 atoms, 5 bands, 199 irreducible k-points): 6 s on 4 vCPUs (AMD EPYC).", "BoltzTraP2, band interpolation and search for valleys (12 atoms, 5 bands, 199 irreducible k-points): 3 s on 4 vCPUs (AMD EPYC).", "Together these used 60 vCPU-minutes."]}}